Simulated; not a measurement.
{"formula": "ScCr2Ga4", "space_group": "I4/mmm", "property": "electric field gradients and quadrupole couplings", "method": {"name": "r²SCAN", "program": "dft", "known_error": "In our tests on 74 crystals, none a known magnet or with a U, 83 quadrupole couplings lay typically 10% from the measured ones, but small ones can be far off, and in four salts with nearly degenerate d orbitals Fe's Mössbauer splittings were mostly 1.6 to 3 times too large."}, "notes": ["The gradients are for atoms at rest. Vzz is the tensor's principal value of largest size. A coupling is the size of eQVzz/h, for the isotope's tabulated quadrupole moment Q (Stone, IAEA, INDC(NDS)-0833, 2021).", "The gradients are those of the magnetic state, whose order, uneven filling of the orbitals or slight distortion can give a site a gradient or an asymmetry that the structure's symmetry forbids. Where it makes a site's atoms differ, the largest is given. An NQR line leaves out the hyperfine field of that order, which would split it.", "The remaining notes are on the crystal's structure and ground state.", "r²SCAN puts the magnetic metals Cr, Fe and Co too low in energy beside many of their compounds, so one that has been made can seem unstable, most of all where that element is among its competing phases.", "r²SCAN can give a metal moments that are too large, or that the real one lacks, and can choose the wrong order."], "caution": "Some of these results are doubtful; see the notes after them.", "structure": {"cell": {"a": 6.565, "c": 5.139}, "sites": [["Sc", "2a", 0, 0, 0], ["Cr", "4d", 0, 0.5, 0.25], ["Ga", "8h", 0.3021, 0.3021, 0]], "relaxed_in": "r²SCAN", "starting_structure": "a calculated one from the Alexandria database"}, "values": {"sites": {"Sc": {"Vzz_1e21_V_per_m2": 3.11, "asymmetry": 0.0, "isotope": "45Sc", "quadrupole_coupling_size_MHz": 16.5, "highest_NQR_line_MHz": 3.55}, "Cr": {"Vzz_1e21_V_per_m2": -1.8, "asymmetry": 0.0, "isotope": "53Cr", "quadrupole_coupling_size_MHz": 6.52, "highest_NQR_line_MHz": 3.26}, "Ga": {"Vzz_1e21_V_per_m2": 3.68, "asymmetry": 0.61, "Vzz_axis": "along c", "isotope": "69Ga", "quadrupole_coupling_size_MHz": 15.2, "highest_NQR_line_MHz": 8.08}}}, "ground_state": {"method": "r²SCAN", "program": "dft", "energy_above_hull_meV_per_atom": 29, "magnetic_order": "antiferromagnetic"}, "notes_on_the_results": {"notes": ["By Löwdin's projections, Ga's p orbital along the axis of Vzz holds 0.76 electrons, and the two across it 0.83 each on average. These counts move charge from anions to cations, so they compare only between sites with like neighbours, and to about 0.03 electron. In our tests an imbalance of under 0.2 electron followed the gradient poorly.", "At Sc and Cr, a coarser mesh of k-points may change the gradient by up to a quarter, or by 0.04 × 10²¹ V/m² where it is small."]}, "run_times": {"this_property": ["r²SCAN single point with electric field gradients, 2 runs (14 atoms, spin-polarised): 15 s (384 k-points) and 27 s (800 k-points) on 16 vCPUs (AMD EPYC).", "r²SCAN single point (14 atoms, 384 k-points, spin-polarised): 21 s on 16 vCPUs (AMD EPYC).", "Together these used 17 vCPU-minutes."]}}